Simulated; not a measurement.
{"material": "LaIr₅ on AlGaN₂(000-1)", "family": "contacts to nitride semiconductors", "design": {"semiconductor": "AlGaN2", "face": "(000-1)", "contact": "LaIr5"}, "name": "LaIr₅ on AlGaN₂(000-1)", "semiconductor": "AlGaN2", "semiconductor_face": "(000-1)", "contact": "LaIr5", "contact_structure": "relaxed from COD 1523280", "contact_space_group": "P6/mmm", "spin": "none, so any magnetic order is left out", "terminating_element": null, "segregated_element": null, "method": "Periodic cells of alternating semiconductor and contact, each with two interfaces and its own orientation of the contact, which takes the strain. The learned potential PET-MAD chose each cell's endings and arrangement. Our DFT code then relaxed all but the semiconductor's middle in r²SCAN (PAW, 480 eV). A barrier joins r²SCAN's Fermi level to the bulk's HSE06 band edges through the electrostatic potential in that middle, with spin–orbit coupling in the valence edge. It is the named face's, and the interface energy is the mean of that face's and the opposite one's. The interface energy is against the bulk semiconductor and the strained contact, whose strain energy is the learned potential's, at the chemical potentials given, which are in the middle of any range that is left free, and against the pure element for any added atoms. That with no reservoir has each cell at the potentials that favour it least, of those that the two crystals allow with the difference between the two mixed elements held as given. A relaxation has settled once its forces are under 0.12 eV/Å and the next step promises under 0.03 eV, or once they are under 0.35 eV/Å and two steps have gained under 0.03 eV.", "check_against_measurements": {"summary": "This method failed its comparison with measurements on such contacts. Against published electron barriers of 13 contacts on GaN and AlN, it was 1.16 eV off (root mean square), though studies of n-type and p-type layers differ by more than that among themselves. Within one study, the difference between two contacts was 1.00 eV off, which is worse than the 0.42 eV of predicting none. AlGaN₂, BN, most compounds and interface energies are unchecked. That comparison came before the search was made to favour stoichiometric faces, and a rerun of most of its cases was still worse than predicting none. The calculated gaps of GaN and AlN are 3.15 and 5.61 eV, against a measured 3.43 (Liu et al., MRS Proceedings) and 6.02 (Physical Review B 82, 075208, 2010). So these values are this method's, and aren't known to be a real contact's.", "properties": {}}, "notes": ["with one cell, the barrier is that of the arrangement found, and another search could give a different one", "across this face the ordered alloy is a stack of pure planes, and each face is tried with only three of its four endings, so which parent compound's layer the contact meets, and a surplus of up to a plane, needn't be a preference", "on this polar face the barrier is rough, as the potential's slope in the semiconductor's middle is followed in a straight line to the face", "every interface is clean and at 0 K; the search lets the outer 3 to 4 Å of each crystal mix, which for a reactive metal can take up most or all of the contact, as that may be only 11 Å thick", "the search is short and can miss the lowest arrangement, and the barriers have no image lowering or band bending", "the k-mesh is shifted to leave out the zone's centre, so states at a band's very edge aren't sampled; a negative barrier means that the Fermi level lies in the band, and its size is rough", "VASP supplied the band edges' small steps from the k-mesh to the true extrema, and the spin–orbit shift", "the two mixed elements' chemical potentials differ as the energies of formation of AlN and GaN do, or as nearly as the contact allows", "in choosing the cells, any more or less N than a stoichiometric face has was priced at whichever end of the semiconductor's range of chemical potentials favours it least", "AlGaN₂ is an ordered crystal, which stands for the alloy with equal parts", "the search could add or remove outer atoms, so the element that meets the contact needn't be the one that usually ends this face"], "electron_barrier_eV": 2.17, "hole_barrier_eV": 2.01, "hse06_band_gap_eV": 4.18, "interface_energy_J_per_m2": 0.38, "interface_energy_with_no_reservoir_J_per_m2": 1.2, "values_are": "means over the cells", "cells_without_a_result": 0, "barrier_standard_error_eV": 0.27, "barrier_standard_error_is": "from the 0.27 eV by which such a contact's cells usually scatter", "chemical_potentials_against_the_elements_eV": {"Al": -2.6, "Ga": -0.65, "N": -0.65, "La": -0.94, "Ir": -0.19}, "cells": [{"contact_face": "(0001)", "contact_strains_percent": [1.8, 1.8], "area_angstrom2": 25.7, "formula": "Al12Ga12Ir16La6N24", "electron_barrier_eV": 2.17, "hole_barrier_eV": 2.01, "interface_energy_J_per_m2": 0.38, "rough_electron_barrier_at_the_opposite_face_eV": 2.04, "k_mesh": [6, 6, 1], "largest_force_eV_per_angstrom": 0.073, "relaxation_settled": true, "thickest_mixed_layer_angstrom": 0.0, "contact_atoms": 22, "contact_atoms_over_3.6_angstrom_from_the_semiconductors": 18, "structure_from_the_learned_potential": {"lattice_angstrom": [[4.718, 2.724, 0.0], [-4.718, 2.724, 0.0], [-0.027, 1.892, 38.196]], "species": ["Ir", "Ir", "Ir", "La", "Ir", "Ir", "Ga", "Ga", "Ga", "N", "N", "N", "Al", "Al", "Al", "N", "N", "N", "Ga", "Ga", "Ga", "N", "N", "N", "Al", "Al", "Al", "N", "N", "N", "Ga", "Ga", "Ga", "N", "N", "N", "Al", "Al", "Al", "N", "N", "N", "Ga", "Ga", "Ga", "N", "N", "N", "Al", "Al", "Al", "N", "N", "N", "La", "La", "Ir", "La", "Ir", "Ir", "Ir", "Ir", "Ir", "La", "Ir", "Ir", "Ir", "Ir", "Ir", "La"], "cartesian_positions_angstrom": [[-0.948, 1.265, -12.115], [-0.889, 4.008, -12.396], [-3.262, 2.652, -12.428], [1.41, 2.632, -10.668], [-1.936, 2.916, -10.146], [0.016, 5.064, -10.136], [3.204, 3.662, -8.052], [1.581, 0.828, -7.954], [-0.065, 3.68, -7.957], [1.575, 2.725, -7.419], [-1.555, 2.701, -7.222], [4.707, 2.748, -7.218], [-1.57, 2.716, -5.344], [-0.004, 0.004, -5.343], [1.577, 2.725, -5.439], [-3.144, 3.645, -4.819], [-1.587, 0.898, -4.81], [0.012, 3.624, -4.819], [-3.145, 3.632, -2.846], [-1.573, 0.908, -2.846], [0.0, 3.632, -2.846], [-1.573, 2.724, -2.178], [0.0, 0.0, -2.178], [1.573, 2.724, -2.178], [-1.573, 2.724, -0.286], [0.0, 0.0, -0.286], [1.573, 2.724, -0.286], [-3.145, 3.632, 0.286], [-1.573, 0.908, 0.286], [0.0, 3.632, 0.286], [-3.145, 3.632, 2.252], [-1.573, 0.908, 2.252], [0.0, 3.632, 2.252], [-1.573, 2.724, 2.919], [0.0, 0.0, 2.919], [1.573, 2.724, 2.919], [-1.572, 2.724, 4.811], [0.002, 0.001, 4.812], [1.574, 2.725, 4.811], [-3.144, 3.634, 5.389], [-1.572, 0.906, 5.389], [-0.001, 3.632, 5.388], [-3.138, 3.638, 7.346], [3.146, 3.626, 7.347], [-0.006, 3.637, 7.346], [-4.707, 2.731, 8.012], [1.562, 2.732, 8.014], [-1.573, 2.714, 8.014], [1.512, 2.762, 9.896], [-4.653, 2.763, 9.893], [-1.573, 2.654, 9.896], [-0.051, 3.661, 10.539], [3.15, 3.576, 10.538], [1.62, 0.941, 10.543], [-1.561, 4.547, 12.248], [-0.038, 1.837, 14.754], [-1.497, 4.532, 15.171], [1.524, 4.57, 16.03], [1.483, 1.855, 17.267], [-0.869, 3.234, 17.596], [3.853, 3.193, 17.537], [0.166, 1.802, 19.531], [2.779, 1.897, 19.568], [1.487, 4.575, 19.775], [3.83, 3.202, 21.693], [-0.872, 3.213, 21.448], [1.459, 1.835, 21.898], [-0.293, 2.043, 23.793], [3.191, 1.61, 23.797], [1.448, 4.551, 23.706]]}, "structure_relaxed_in_r2scan": {"lattice_angstrom": [[4.718, 2.724, 0.0], [-4.718, 2.724, 0.0], [0.058, 1.924, 38.423]], "species": ["Ir", "Ir", "Ir", "La", "Ir", "Ir", "Ga", "Ga", "Ga", "N", "N", "N", "Al", "Al", "Al", "N", "N", "N", "Ga", "Ga", "Ga", "N", "N", "N", "Al", "Al", "Al", "N", "N", "N", "Ga", "Ga", "Ga", "N", "N", "N", "Al", "Al", "Al", "N", "N", "N", "Ga", "Ga", "Ga", "N", "N", "N", "Al", "Al", "Al", "N", "N", "N", "La", "La", "Ir", "La", "Ir", "Ir", "Ir", "Ir", "Ir", "La", "Ir", "Ir", "Ir", "Ir", "Ir", "La"], "cartesian_positions_angstrom": [[-0.926, 1.289, -12.169], [-0.942, 4.011, -12.415], [-3.3, 2.644, -12.456], [1.438, 2.647, -10.66], [-1.971, 2.895, -10.195], [0.004, 5.056, -10.177], [3.212, 3.668, -8.045], [1.582, 0.808, -7.975], [-0.082, 3.694, -7.981], [1.569, 2.722, -7.442], [-1.552, 2.702, -7.208], [4.708, 2.753, -7.203], [-1.568, 2.717, -5.344], [-0.004, 0.007, -5.342], [1.574, 2.725, -5.456], [-3.142, 3.648, -4.812], [-1.59, 0.898, -4.803], [0.015, 3.627, -4.812], [-3.145, 3.632, -2.846], [-1.573, 0.908, -2.846], [0.0, 3.632, -2.846], [-1.573, 2.724, -2.178], [0.0, 0.0, -2.178], [1.573, 2.724, -2.178], [-1.573, 2.724, -0.286], [0.0, 0.0, -0.286], [1.573, 2.724, -0.286], [-3.145, 3.632, 0.286], [-1.573, 0.908, 0.286], [0.0, 3.632, 0.286], [-3.145, 3.632, 2.252], [-1.573, 0.908, 2.252], [0.0, 3.632, 2.252], [-1.573, 2.724, 2.919], [0.0, 0.0, 2.919], [1.573, 2.724, 2.919], [-1.573, 2.724, 4.811], [-0.0, 0.001, 4.811], [1.571, 2.725, 4.812], [-3.145, 3.633, 5.388], [-1.574, 0.907, 5.388], [-0.002, 3.634, 5.388], [-3.14, 3.636, 7.35], [3.144, 3.625, 7.35], [-0.008, 3.637, 7.35], [-4.71, 2.73, 8.011], [1.562, 2.731, 8.01], [-1.574, 2.714, 8.011], [1.508, 2.763, 9.903], [-4.658, 2.76, 9.904], [-1.576, 2.654, 9.903], [-0.05, 3.656, 10.532], [3.146, 3.581, 10.531], [1.614, 0.939, 10.53], [-1.578, 4.541, 12.234], [-0.056, 1.83, 14.905], [-1.523, 4.542, 15.377], [1.518, 4.568, 16.206], [1.466, 1.855, 17.505], [-0.884, 3.209, 17.774], [3.84, 3.199, 17.733], [0.175, 1.785, 19.741], [2.782, 1.892, 19.764], [1.484, 4.558, 19.954], [3.83, 3.196, 21.892], [-0.882, 3.199, 21.682], [1.465, 1.831, 22.064], [-0.291, 2.053, 23.988], [3.236, 1.613, 23.985], [1.471, 4.56, 23.897]]}}], "notes_on_the_results": {"notes": ["the search could add or remove atoms at the chemical potentials given, as if from a reservoir, and the interface energy includes what that gained; had the two crystals been their only source, with pure elements left over or the alloy's proportions shifted, the same cells would give 1.20 J/m², or less if those elements reacted in turn"]}, "run_times": ["structure search with the learned potential PET-MAD (70 atoms): 425 s on 16 vCPUs (AMD EPYC).", "r²SCAN relaxation in our DFT code (70 atoms): 112 s on 16 vCPUs (AMD EPYC).", "r²SCAN single point in our DFT code (70 atoms): 259 s on 16 vCPUs (Intel Xeon)."]}